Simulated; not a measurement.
{"material": "Cu₆Sn₅ with Pd on 4 of 12 Cu sites and In on 2 of 10 Sn sites", "family": "alloyed compounds of solder joints and wire bonds", "design": {"compound": "Cu6Sn5", "pad_additive": "Pd", "pad_percent": 30, "solder_additive": "In", "solder_percent": 20}, "formula": "Cu4Pd2Sn4In", "started_from": "a measured structure of the plain compound (Larsson et al., Acta Crystallographica B, 1994; Crystallography Open Database 2101211)", "space_group_of_that_start": "C2/c", "method": "r²SCAN, at 0 K, with the cell and atoms relaxed and without spin–orbit coupling", "check_against_measurements": {"summary": "For plain compounds the change of volume passed its check against diffraction, where differences between two missed by 1.6 percentage points (root mean square, 106 crystals), or 2.1 for those of Fe and Co (19). So did an additive's effect on it in alloys without Fe or Co, missing by 0.8 in 10 series. The heat was compared with calorimetry on 52 crystals, and on 11 additions, whose effects it missed by 3.7 kJ for each mole of atoms, against a bar of 2.5, and the energy above rivals is unchecked.", "properties": {"change of volume": {"bar": "missed, with an error in an additive's effect of 1.01 percentage points in alloys with Fe or Co, the only ones that missed, against a bar of 1 and 1.7 for predicting no change", "least_change_taken_as_resolved": "2.2 percentage points"}, "heat of reaction": {"bar": "missed, with an error in a change of 11 kJ for each mole of atoms, against a bar of 8 and 27 for predicting no change", "least_change_taken_as_resolved": "11.1 kJ/mol of atoms"}}}, "warnings": "The compound is in the lowest of the ordered structures that were tried, which isn't always the one that is known, and it may form only when hot or under pressure. Most measured compounds of Cu, Ni, Fe and Co give out more heat than is calculated, so a positive heat needn't mean that one doesn't form. The rivals are the elements and a list of binary compounds, calculated in the same way, with no solid solutions or ternary compounds. Phonons aren't tested.", "volume_change_on_forming_from_the_solid_elements_percent": -6.09, "heat_of_formation_kJ_per_mole_of_atoms": -23.83, "energy_above_its_rivals_kJ_per_mole_of_atoms": 0.3, "rivals_lowest_mixture_by_shares_of_the_atoms": {"Cu": 0.242, "CuSn": 0.242, "Pd2In3": 0.152, "PdSn2": 0.364}, "largest_move_of_an_atom_on_relaxing_angstrom": 0.11, "largest_strain_of_the_cells_shape_percent": 2.3, "passes_the_test_of_stability": true, "test_of_stability": "On relaxing, no atom moves by over 0.6 Å and the cell's shape strains by at most 12%. The crystal also lies at most 5 kJ for each mole of atoms above its rivals, or, if the compound without additives already lies above its own rivals, at most 5 kJ more than that.", "volume_cubic_angstrom_per_atom": 18.11, "density_g_per_cm3": 8.808, "structure_before_relaxing": {"cell_angstrom": [[5.5532, -3.6673, 0.0], [5.5532, 3.6673, 0.0], [-1.5169, 0.0, 9.787]], "symbols": ["Cu", "Cu", "Cu", "Cu", "Cu", "Cu", "Cu", "Cu", "Pd", "Pd", "Pd", "Pd", "Sn", "Sn", "In", "Sn", "Sn", "In", "Sn", "Sn", "Sn", "Sn"], "fractional_positions": [[0.0, 0.0, 0.0], [-0.0, 0.0, 0.5], [0.8333, 0.1667, 0.25], [0.1667, 0.8333, 0.75], [0.6138, 0.5862, 0.2], [0.3862, 0.4138, 0.8], [0.4138, 0.3862, 0.3], [0.5862, 0.6138, 0.7], [0.189, 0.2028, 0.8917], [0.811, 0.7972, 0.1083], [0.7972, 0.811, 0.6083], [0.2028, 0.189, 0.3917], [0.1943, 0.8057, 0.25], [0.8057, 0.1943, 0.75], [0.7611, 0.4555, 0.4666], [0.2389, 0.5445, 0.5334], [0.5445, 0.2389, 0.0334], [0.4555, 0.7611, 0.9666], [0.0449, 0.3783, 0.1442], [0.9551, 0.6217, 0.8558], [0.6217, 0.9551, 0.3558], [0.3783, 0.0449, 0.6442]]}, "structure_after_relaxing": {"cell_angstrom": [[5.6587, -3.6223, -0.0598], [5.6587, 3.6223, -0.0598], [-1.6513, 0.0, 9.7363]], "symbols": ["Cu", "Cu", "Cu", "Cu", "Cu", "Cu", "Cu", "Cu", "Pd", "Pd", "Pd", "Pd", "Sn", "Sn", "In", "Sn", "Sn", "In", "Sn", "Sn", "Sn", "Sn"], "fractional_positions": [[-0.00214, 0.00157, -0.00158], [0.00157, -0.00214, 0.49842], [0.83365, 0.16479, 0.25216], [0.16479, 0.83365, 0.75216], [0.62049, 0.56821, 0.20118], [0.38003, 0.42727, 0.79713], [0.42727, 0.38003, 0.29713], [0.56821, 0.62049, 0.70118], [0.19052, 0.20278, 0.89452], [0.81353, 0.79733, 0.10675], [0.79733, 0.81353, 0.60675], [0.20278, 0.19052, 0.39452], [0.202, 0.80269, 0.24965], [0.80269, 0.202, 0.74965], [0.76917, 0.44449, 0.47302], [0.22874, 0.55963, 0.52779], [0.55963, 0.22874, 0.02779], [0.44449, 0.76917, 0.97302], [0.05468, 0.36506, 0.14748], [0.94122, 0.6343, 0.85191], [0.6343, 0.94122, 0.35191], [0.36506, 0.05468, 0.64748]]}, "additives_sites": "One ordered arrangement, the lowest that the learned potential PET-MAD found on relaxing candidates. It also gave the starting volume.", "run_times": ["search of arrangements with the learned potential PET-MAD (22 atoms): 87 s on 16 vCPUs (AMD EPYC).", "r²SCAN relaxation of the cell, 2 runs (22 atoms): 248 to 693 s each on 16 vCPUs (AMD EPYC).", "r²SCAN bands in the DFT code (22 atoms): 290 s on 16 vCPUs (Intel Xeon)."]}